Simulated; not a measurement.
{"title": "Diffusion of Sb through TaB₂, by Ta vacancies", "series": ["Guests in TaB₂, on the Ta site", "Sb in conducting borides, oxides and phosphides, on a metal's site"], "method": "Plane-wave PAW DFT in our DFT code, in a neutral periodic cell of the ideal crystal, of fixed size, at 0 K, with no zero-point energy or spin–orbit coupling. The learned potential PET-OMat-S 1.0 proposed starting structures, and gives none of the values. r²SCAN relaxed them with quicker settings: a 2×2×2 k-mesh, a smearing of 0.2 eV, coarser grids, larger cores for a host's late metals, and plane waves that fade out around 390 eV. r²SCAN's energies are single points at those structures, on a 6×6×5 mesh (interpolated from a coarser one) with that cutoff at 390 eV and a search for lower electronic and magnetic states, and are extrapolated from a smearing of 0.1 eV to none. PBEsol, RPBE and optB86b-vdW gave single points on the coarse mesh, with spin only where r²SCAN has moments and with those structures stretched to each one's own lattice, and take r²SCAN's correction for the mesh. Tantalum has 13 valence electrons.", "search": "The potential found 11 forms and tried 72 paths between them. r²SCAN then made 14 relaxations, screened the saddles that could matter by single points, and made 11 climbing-image elastic bands, from bent starts. No saddle's vibrations were calculated. The search allows one vacancy, within 5.6 Å of the guest, and at most one host atom on a wrong site, so it leaves out clusters of vacancies. This is diffusion through the perfect lattice, while in a real film grain boundaries are often much faster.", "definitions": "The migration barrier is the highest saddle of the lowest path found on which the guest can travel without end, over the defect's lowest form. The pair has to travel as a whole, so the vacancy must also get round the guest, or leave it and come back. A binding energy is positive where the two attract. The activation energies are the highest saddle over the lone guest on its site, with and without the cost of making the vacancy, and hold at low temperature while few guests are paired. But where a vacancy costs less than the binding energy, most guests on these sites are paired in equilibrium, so the one with equilibrium vacancies counts from the pair, and equals the migration barrier. Clusters aren't allowed for. A guest that prefers another sort of site has to pay that difference too. A removed host atom joins its own pure element (body-centred cubic Ta; α-rhombohedral B), so energies for different sites aren't for one equilibrium. A relaxation volume is by how much the defect would swell the crystal at a fixed shape (which the bulk modulus also assumes), and directions are on the conventional cell's three axes.", "known_errors": "Against measurements, the main method's activation energies with equilibrium vacancies, taken at a pure element's chemical potential or midway between the two and not at these records' narrower limits, were 51% off on average (2.25 eV, and at worst 101% too high, for Mo in MoSi₂) for 10 cases in TiC, ZrC, NbC, NiAl, MoSi₂, TiSi₂, CoSi₂ and TiN, and 9 were too high. That misses our mark for the values. The other functionals erred alike. The cell's size and the search's limits explain a part. The rest, which wasn't tested, is probably that real samples are off stoichiometry, and diffuse by clusters of defects or along boundaries. So diffusion in a real film may be many decades faster. The barrier wasn't checked apart from the other terms. In tests, a final mesh 1.6 times as dense moved 9 barriers by 0.01 eV on average (0.4% of their size, and 0.03 eV at most), and 21 vacancies' formation energies by 0.03 eV on average (1.4% of their size, and 0.13 eV at most). Cells of twice the size moved 14 barriers by 0.09 eV on average (3.0% of their size, and 0.39 eV at most), and 12 vacancies' formation energies by 0.07 eV on average (2.3% of their size, and 0.29 eV at most). VASP in our DFT code's place moved 7 barriers by 0.01 eV on average (0.3% of their size, and 0.02 eV at most), and 4 vacancies' formation energies by 0.01 eV on average (0.3% of their size, and 0.02 eV at most). The search can miss a lower path or form. Of 53 routes that a test searched again, twice as hard and with other potentials, 4 ended with a saddle or a resting form over 0.1 eV lower, and 2 with one that much higher, by up to 23% of the barrier. Binding energies are less sure in proportion. The denser mesh moved 7 of them by 0.03 eV on average (9% of their size, and 0.06 eV at most), and the larger cells moved 10 by 0.04 eV (10%, and 0.14 eV at most).", "host": {"name": "TaB₂", "structure": "AlB₂ type", "space_group": "P6/mmm (191)", "r²SCAN lattice constants, Å": [3.09, 3.09, 3.304], "r²SCAN bulk modulus, GPa": 315, "supercell": "192 sites, at least 12.36 Å from their images", "formation energy, eV per atom": {"r²SCAN": -0.68, "PBEsol": -0.71, "RPBE": -0.63, "optB86b-vdW": -0.66}, "r²SCAN mean Bader charges, e": {"Ta": 1.53, "B": -0.76}}, "values": {"migration barrier, eV": {"r²SCAN": 5.45, "PBEsol": 5.79, "RPBE": 5.35, "optB86b-vdW": 5.46}, "vacancy's formation energy, eV": {"against pure Ta": {"r²SCAN": 0.17, "PBEsol": 0.76, "RPBE": 0.18, "optB86b-vdW": 0.42}}, "binding energy of the lowest pair, eV": {"r²SCAN": 0.52, "PBEsol": 0.4, "RPBE": 0.39, "optB86b-vdW": 0.42}, "activation energy at a fixed concentration of vacancies, eV": {"r²SCAN": 4.93, "PBEsol": 5.39, "RPBE": 4.96, "optB86b-vdW": 5.04}, "r²SCAN binding energy of a pair 5.35 Å apart, partly with the quicker settings, eV": 0.01, "the path's highest hop that moves the guest": {"in which": "the guest moves 2.2 Å", "its top over the lowest pair, eV": {"r²SCAN": 1.82, "PBEsol": 2.01, "RPBE": 1.95, "optB86b-vdW": 1.87}}, "directions": "That barrier is for travel within the (0 0 1) plane or any equivalent. A vacancy that goes further than 5.6 Å from the guest wasn't tried, and might open more directions at that barrier.", "migration barrier in all three dimensions (an upper bound), eV": {"r²SCAN": 7.62, "PBEsol": 8.04, "RPBE": 7.23, "optB86b-vdW": 7.55}, "agreement": "r²SCAN, PBEsol, RPBE and optB86b-vdW put the migration barrier from 5.35 to 5.79 eV, a spread of 8% of r²SCAN's value."}, "rates": {"about": "Each is log₁₀ of a rate in s⁻¹, as ν exp(−E/kT) with that functional's energy. ν is 3.8 THz, the frequency in a sine-shaped well of the limiting hop's r²SCAN height, length and mass. That leaves out the entropy and the number of equivalent hops, which can add two or more decades, and an error of 0.1 eV is 0.75 decades at 400 °C.", "one pair's passages over the highest saddle": {"100 °C": {"r²SCAN": -61.0, "PBEsol": -65.6, "RPBE": -59.7, "optB86b-vdW": -61.2}, "400 °C": {"r²SCAN": -28.2, "PBEsol": -30.7, "RPBE": -27.5, "optB86b-vdW": -28.3}, "800 °C": {"r²SCAN": -13.0, "PBEsol": -14.6, "RPBE": -12.5, "optB86b-vdW": -13.1}}}, "the lowest form, in r²SCAN": {"form": "The guest is on a site of Ta, 0.44 Å from its centre. Empty site: Ta (2.6 Å from the guest).", "guest's nearest atoms' distances, Å": {"B": [2.28, 2.28, 2.29, 2.29, 2.53, 2.53, 2.54, 2.54, 2.73, 2.73, 2.73, 2.73], "Ta": [2.93, 2.93]}, "guest's Bader charge, e": 0.98, "guest's Bader volume, Å³": 14.3, "guest's moment, μB": 0.0, "relaxation volume, Å³": 4.5, "atoms around the guest (x y z from it, Å)": "B 1.36 -0.54 -1.75; B 1.36 -0.54 1.75; B -0.22 -1.45 -1.75; B -0.22 -1.45 1.75; B 1.34 1.29 -1.72; B 1.34 1.29 1.72; B -1.79 -0.51 1.72; B -1.79 -0.51 -1.72; B -0.22 2.16 -1.65; B -0.22 2.16 1.65; B -1.76 1.27 -1.66; B -1.76 1.27 1.66; Ta 2.91 0.38 0.00; Ta -1.79 -2.33 0.00; Ta 1.33 3.07 0.00; Ta -3.33 0.38 0.00; Ta -0.23 0.39 -3.38; Ta -0.23 0.39 3.38"}, "the highest saddle, in r²SCAN": {"on a hop in which": "an atom of Ta moves 3.12 Å", "that atom's nearest atoms' distances, Å": {"B": [2.09, 2.09, 2.27, 2.27, 2.52, 2.52, 2.53, 2.53], "Sb": [2.54]}, "guest's nearest atoms' distances, Å": {"B": [2.28, 2.28, 2.4, 2.4, 2.41, 2.41, 2.64, 2.64, 2.65, 2.65], "Ta": [2.54, 2.81, 2.82]}, "guest's Bader charge, e": 0.75, "guest's Bader volume, Å³": 13.6, "guest's moment, μB": 0.0, "relaxation volume, Å³": 10.5, "atoms around the guest (x y z from it, Å)": "B -1.19 -0.70 -1.81; B -1.19 -0.70 1.81; B -1.17 1.13 -1.77; B -1.17 1.13 1.77; B 0.40 -1.59 -1.77; B 0.40 -1.59 1.77; Ta 2.20 1.27 0.00; B 0.45 1.99 -1.67; B 0.45 1.99 1.67; B 1.96 -0.62 -1.67; B 1.96 -0.62 1.67; Ta -2.80 0.21 0.00; Ta -1.21 -2.54 0.00; B 1.91 1.09 -2.06; B 1.91 1.09 2.06; Ta -1.14 2.90 0.00; Ta 1.95 -2.44 0.00; Ta 0.36 0.20 -3.46; Ta 0.36 0.20 3.46"}, "path": {"about": "Energies here are r²SCAN's with the quicker settings, over form A, which is the lowest with the final ones. These hops can be repeated without end, and each round advances the guest by 1.55 Å along [1 0 0] on average.", "forms": {"A": {"energy, eV": 0.0, "form": "The guest is on a site of Ta, 0.44 Å from its centre. Empty site: Ta (2.6 Å from the guest)."}}, "hops": [{"from": "A", "to": "A", "in which": "an atom of Ta moves 3.12 Å", "top, eV": 5.36}, {"from": "A", "to": "A", "in which": "the guest moves 2.2 Å", "top, eV": 1.87}]}, "notes_on_the_results": {"doubts": ["In r²SCAN this ideal crystal would gain by forming vacancies at any chemical potentials, so a real one probably differs from it, and nothing is given for an equilibrium."]}, "run_times": ["r²SCAN relaxation of the perfect supercell, in our DFT code (192 atoms): 106 s on 16 vCPUs (AMD EPYC).", "r²SCAN single points at the full cutoff, on the fine mesh with a search for lower electronic states, and on the coarse mesh, in our DFT code, 2 runs (191 to 192 atoms): 726 to 793 s each on 16 vCPUs (AMD EPYC).", "single points in PBEsol, RPBE, optB86b-vdW, in our DFT code, 2 runs (191 to 192 atoms): 202 to 213 s each on 8 vCPUs (AMD EPYC).", "relaxations of a reference crystal or molecule in each functional, in our DFT code, 8 runs (1 to 36 atoms): 5 to 56 s each on 8 vCPUs (AMD EPYC).", "a search for forms and paths with the learned potential PET-OMat-S 1.0, which only proposes structures (191 atoms): 2,148 s on 8 vCPUs (Intel Xeon).", "a stretch of the search for the lowest path, which is many r²SCAN relaxations and elastic bands, in our DFT code (191 atoms): 294 s on one H100.", "r²SCAN single points at the full cutoff, on the fine mesh with a search for lower electronic states, and on the coarse mesh, in our DFT code, 5 runs (191 to 192 atoms): 31 to 61 s each on one H100.", "single points in PBEsol, RPBE, optB86b-vdW, in our DFT code, 2 runs (191 to 192 atoms): 12 to 44 s each on one H100.", "a search for single sites' forms with the learned potential PET-OMat-S 1.0, which only proposes structures, 2 runs (191 to 192 atoms): 97 to 785 s each on 4 vCPUs (AMD EPYC).", "r²SCAN relaxations of one site, in our DFT code, 2 runs (191 to 192 atoms): 107 to 116 s each on 8 vCPUs (AMD EPYC, AMD EPYC 9755)."]}